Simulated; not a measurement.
{"material": "P6₃/mcm Zr₅Al₃C(0001) on Pm-3m TmAu(111)", "family": "joints between two conductors", "design": {"substrate": "TmAu", "film": "Zr5Al3C", "fit": 1}, "method": "One abrupt interface between two stoichiometric slabs in vacuum, at 0 K, with the film strained to the substrate. Indices are on the axes of each space group's standard setting. Each crystal was relaxed beforehand in r²SCAN+rVV10 in VASP. The learned potential PET-MAD ranked its faces and endings, and with D3 chose the arrangement, and but for magnetic metals and some other magnets set the film's thinning and inner displacements and each slab's far face, which DFT holds as they are. r²SCAN+rVV10 in our DFT code (PAW, 480 eV, dipole correction) relaxed up to 6 Å on each side of the interface, and the same atoms of each slab alone, for up to three pairs of endings. The values are those of the pair with the highest work of separation less the cost of its two cuts, which is the potential's less what the bare slabs gain in DFT. That pair's bare film is then compared, by its shape, with a table, made once beforehand, of the substrates that this library's calculations relaxed for the same cut of its face. Here the most like of them lies clearly above the lowest in a cell that tiles this one, of those with no more paired anions. So the film is also started from that lowest slab, strained to fit, and relaxed and run in the same way as the search's. It ends 0.34 J/m² lower, so the work of separation, the film's bare levels and the contact potential are that film's.", "check_against_measurements": {"summary": "The works were compared with published values for 30 pairs. The 6 pairs of solid elements, whose values rest on estimated surface energies, were 0.27 J/m² off (root mean square), but the 24 of a metal on a carbide, nitride or boride, mostly measured as liquid drops and then raised by 28% (the median by which the solid metals' calculated surface energies exceed their liquids' measured surface tensions), were 1.3 J/m² too high on average, and their differences hardly beat predicting none (1.15 against 1.26 J/m²). The work functions of 41 faces, nearly all of elements, were 0.31 eV off, and 0.11 eV too low on average. Works between other compounds, and the distance, are unchecked. About a fifth of the library was added after this comparison: most of its magnets, ordered alloys and semimetals, every crystal of over 24 atoms, and those with Pr, Nd or a noble gas.", "properties": {"work of separation": {"bar": "missed, with an error in a change of 1.18 J/m², against a bar of 0.45 and 1.44 for predicting no change", "least_change_taken_as_resolved": "1.45 J/m²"}, "contact potential": {"bar": "missed, with an error in a change of 0.41 eV, against a bar of 0.30 and 0.82 for predicting no change", "least_change_taken_as_resolved": "0.45 eV"}}}, "known_limit": "Where our DFT code holds a lanthanide's 4f shell in the core, it uses pslibrary's PAW files with an added f projector. That projector was set by agreement with VASP, so a repeat in VASP isn't wholly independent.", "warnings": ["The 4f electrons of Tm are held in the core, as for a trivalent atom, by pslibrary's PAW files with an added f projector that was set by agreement with VASP.", "Nothing tests how far the two crystals would react in time, or whether this interface could be grown. Other faces, endings or oxygen contents can give very different values."], "caution": "Some of these results are doubtful; see the notes after them.", "substrate": {"formula": "TmAu", "space_group": "Pm-3m", "lattice_lengths_A": [3.51, 3.51, 3.51], "face": "(111)", "cells_in_the_ending": 1, "outer_planes_before_relaxing": "Au, Tm at 1.0 Å, Au at 2.0 Å", "on_the_relaxed_bare_face": "each element's outermost atom lies at a depth of 0.0 Å for Au and 0.6 Å for Tm", "bare_work_function_eV": 3.72}, "film": {"formula": "Zr5Al3C", "space_group": "P6_3/mcm", "lattice_lengths_A": [8.297, 8.297, 5.617], "face": "(0001)", "cells_in_the_ending": 1, "outer_planes_before_relaxing": "Zr₂C, Zr₃Al₃ at 1.4 Å, Zr₂C at 2.8 Å", "on_the_relaxed_bare_face": "each element's outermost atom lies at a depth of 0.0 Å for Zr, 0.4 Å for C and 1.1 Å for Al", "note": "The lattice lengths are the unstrained crystal's, and the bare levels the strained film's.", "bare_work_function_eV": 3.21}, "fit": "1 cell of Zr₅Al₃C(0001) on 3 of TmAu(111), with [2-1-10] along [1-21], in 64.0 Å² and 81 atoms; the film is strained by +3.6% and +3.6% in the plane and −3.7% along its normal", "values": {"work_of_separation_J_per_m2": 3.15, "shortest_distance_across_A": 2.42, "contact_potential_eV": -0.51}, "standard_errors": {}, "definitions": {"work_of_separation_J_per_m2": "The energy to part the interface into two relaxed slabs, with the film still strained.", "shortest_distance_across_A": "The shortest distance between an atom of the substrate and one of the film.", "contact_potential_eV": "The film's work function less the substrate's, on the bare faces that join."}, "search": ["the learned potential PET-MAD, with D3's dispersion, relaxed 64 placings of 4 pairs of endings, and has a work of separation of 3.57 J/m² for this one, against its own bare slabs", "TmAu ends, before relaxing and in one cell of its face, in Au, Tm at 1.0 Å, Au at 2.0 Å", "Zr₅Al₃C ends, before relaxing and in one cell of its face, in Zr₂C, Zr₃Al₃ at 1.4 Å, Zr₂C at 2.8 Å", "the potential has no spin, and was given Y in place of Tm"], "other_endings": ["with TmAu ending in Tm, Au at 1.0 Å, Tm at 2.0 Å, the search's own cells rank 0.49 J/m² behind in the same DFT, and that pair was taken no further", "with Zr₅Al₃C ending in Zr₃Al₃, Zr₂C at 1.4 Å, Zr₃Al₃ at 2.8 Å, the search's own cells rank 0.85 J/m² behind in the same DFT, and that pair was taken no further"], "bonding": "shortest distance across 2.42 Å (C–Tm, the film's atom first); contacts within 1.17 times their covalent radii and 0.7 Å of both atoms' shortest: C–Tm 4.7 per nm² at 2.42–2.43 Å, Zr–Au 17.2 per nm² at 2.80–3.00 Å, Al–Au 3.1 per nm² at 3.00–3.01 Å", "structure": {"cell_A": [[0.0, 8.597, 0.0], [-7.445, -4.298, 0.0], [0.0, 0.0, 38.4]], "symbols": "Tm Au Tm Au Tm Au Tm Au Tm Au Tm Au Tm Au Tm Au Tm Au Tm Au Tm Au Tm Au Tm Au Tm Au Tm Au Tm Au Tm Au Tm Au Zr Zr Zr Al Al Al Zr Zr C Zr Zr Zr Al Al Al Zr Zr C Zr Zr Zr Al Al Al Zr Zr C Zr Zr Zr Al Al Al Zr Zr C Zr Zr Zr Al Al Al Zr Zr C", "substrate_atoms": 36, "positions_from_the_learned_potential_A": [[-4.97, 0.0, 6.92], [-4.97, 2.87, 7.96], [-2.49, 1.43, 8.98], [-4.97, 0.0, 9.87], [-4.96, 2.87, 11.08], [-2.48, 1.43, 12.19], [-4.96, 0.01, 13.2], [-5.09, 2.94, 14.23], [-2.63, 1.52, 15.34], [-4.96, 0.02, 16.49], [-5.63, 3.24, 17.85], [-3.04, 1.75, 18.23], [-0.01, 0.0, 6.92], [-0.01, 2.87, 7.96], [-4.97, -2.86, 8.98], [-0.0, 0.0, 9.87], [-7.44, -1.43, 11.08], [-4.96, -2.87, 12.19], [-7.44, 4.29, 13.0], [-0.0, 2.73, 14.15], [-4.81, -2.75, 15.35], [-0.0, 8.59, 15.78], [-0.0, 2.08, 17.86], [-4.4, 6.05, 18.24], [-2.49, 4.3, 6.92], [-2.49, -1.43, 7.96], [-0.0, 5.73, 8.98], [-2.49, 4.3, 9.87], [-2.48, 7.16, 11.08], [-7.44, 1.43, 12.19], [-2.49, 4.29, 13.2], [-2.36, 7.22, 14.17], [-0.0, 5.52, 15.35], [-2.5, 4.3, 16.48], [-1.81, 7.54, 17.86], [-7.44, 0.77, 18.23], [-7.44, 2.31, 31.4], [-1.71, 0.98, 31.4], [-5.73, 5.28, 31.4], [-0.0, 3.42, 31.46], [-4.47, 2.57, 31.46], [-2.96, 6.87, 31.48], [-4.96, -0.02, 30.39], [-2.48, 4.29, 30.4], [-7.44, 4.29, 30.37], [-7.44, -2.43, 28.84], [-5.81, 3.34, 28.85], [-1.63, 7.64, 28.84], [-7.44, 0.76, 28.92], [-3.04, 1.75, 28.93], [-4.39, 6.05, 28.92], [-2.48, 4.28, 27.48], [-4.96, -0.01, 27.48], [-7.44, 4.28, 27.52], [-0.0, 6.67, 26.15], [-1.65, 0.94, 26.16], [-5.79, 5.23, 26.15], [-7.44, -0.88, 26.15], [-4.47, 2.56, 26.16], [-2.97, 6.87, 26.15], [-4.96, -0.01, 24.8], [-2.48, 4.28, 24.81], [-7.44, 4.29, 24.8], [-7.44, -2.41, 23.45], [-5.8, 3.34, 23.45], [-1.64, 7.63, 23.45], [-7.44, 0.84, 23.42], [-2.98, 1.71, 23.43], [-4.46, 6.01, 23.42], [-2.48, 4.28, 22.12], [-4.96, -0.01, 22.12], [-0.0, 8.59, 22.08], [-7.44, 2.42, 20.73], [-1.62, 0.93, 20.74], [-5.83, 5.22, 20.73], [-0.0, 3.48, 20.78], [-4.42, 2.54, 20.77], [-3.03, 6.84, 20.78], [-4.96, -0.01, 19.35], [-2.48, 4.29, 19.35], [-0.0, 8.58, 19.27]], "relaxed_positions_A": [[-4.97, 0.0, 6.92], [-4.97, 2.87, 7.96], [-2.49, 1.43, 8.98], [-4.97, 0.0, 9.87], [-4.96, 2.87, 11.08], [-2.48, 1.43, 12.19], [-4.96, 0.01, 13.1], [-5.03, 2.9, 14.09], [-2.59, 1.5, 15.2], [-4.97, 0.02, 16.15], [-5.66, 3.26, 17.72], [-3.02, 1.74, 18.01], [-0.01, 0.0, 6.92], [-0.01, 2.87, 7.96], [-4.97, -2.86, 8.98], [-0.0, 0.0, 9.87], [-7.44, -1.43, 11.08], [-4.96, -2.87, 12.19], [-7.43, 4.29, 12.92], [0.02, 2.73, 14.03], [-4.83, -2.76, 15.18], [0.03, 8.58, 15.64], [0.02, 2.01, 17.72], [-4.4, 6.04, 18.01], [-2.49, 4.3, 6.92], [-2.49, -1.43, 7.96], [-0.0, 5.73, 8.98], [-2.49, 4.3, 9.87], [-2.48, 7.16, 11.08], [-7.44, 1.43, 12.19], [-2.49, 4.29, 13.1], [-2.36, 7.21, 14.04], [-0.02, 5.56, 15.18], [-2.5, 4.29, 16.15], [-1.74, 7.57, 17.72], [-7.44, 0.78, 18.0], [-7.45, 2.32, 31.19], [-1.72, 0.99, 31.19], [-5.73, 5.29, 31.19], [-0.01, 3.42, 31.25], [-4.48, 2.58, 31.26], [-2.97, 6.88, 31.27], [-4.97, -0.01, 30.18], [-2.49, 4.3, 30.19], [-7.45, 4.3, 30.16], [-7.45, -2.42, 28.63], [-5.82, 3.35, 28.64], [-1.64, 7.65, 28.63], [-7.45, 0.77, 28.72], [-3.05, 1.76, 28.72], [-4.4, 6.05, 28.71], [-2.49, 4.29, 27.27], [-4.97, -0.0, 27.27], [-7.45, 4.29, 27.31], [-0.01, 6.68, 25.94], [-1.65, 0.95, 25.95], [-5.8, 5.24, 25.94], [-7.44, -0.87, 25.95], [-4.48, 2.57, 25.95], [-2.98, 6.88, 25.95], [-4.97, -0.01, 24.59], [-2.49, 4.29, 24.6], [-7.45, 4.29, 24.59], [-7.44, -2.41, 23.24], [-5.8, 3.34, 23.24], [-1.64, 7.64, 23.24], [-7.44, 0.87, 23.22], [-2.98, 1.71, 23.21], [-4.48, 6.0, 23.22], [-2.47, 4.29, 21.91], [-4.96, -0.02, 21.91], [0.0, 8.59, 21.85], [-7.44, 2.41, 20.53], [-1.63, 0.93, 20.52], [-5.82, 5.23, 20.53], [0.01, 3.49, 20.55], [-4.41, 2.54, 20.58], [-3.02, 6.83, 20.55], [-4.97, -0.02, 19.04], [-2.47, 4.3, 19.04], [0.01, 8.58, 19.04]], "largest_force_eV_per_A": 0.023}, "notes_on_the_results": {"warnings": ["Alone, the slab of Zr₅Al₃C has rearranged, moving an atom of C by 2.5 Å. Its bare levels are that slab's, and the work is measured against it.", "The joined cell is the search's own, and wasn't started again from the lower bare film, so it may not be the lowest. A lower one would have a higher work, and could have another line-up and dipole.", "The comparison with measurements had each search's own bare slabs and joined cell, so it doesn't test a work that is found this way."]}, "run_times": ["structure search with the learned potential PET-MAD and D3 (81 atoms): 249 s on 16 vCPUs (AMD EPYC).", "r²SCAN+rVV10 relaxation of a slab in our DFT code, 7 runs (36 to 81 atoms): 55 to 356 s each on 16 vCPUs (Intel Xeon).", "r²SCAN+rVV10 single point of a slab in our DFT code, 7 runs (36 to 81 atoms): 39 to 421 s each on 16 vCPUs (Intel Xeon).", "r²SCAN+rVV10 relaxation of the film that starts from the table's slab in our DFT code (45 atoms): 155 s on 16 vCPUs (Intel Xeon).", "r²SCAN+rVV10 single point of the film that starts from the table's slab in our DFT code (45 atoms): 32 s on 16 vCPUs (Intel Xeon)."]}